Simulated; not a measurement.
{"formula": "Sc4Ga2O", "space_group": "P2_1/m", "property": "orbital make-up of the electronic states", "method": {"name": "r²SCAN, with Löwdin's projections of the states", "program": "our DFT code", "known_error": "In our tests on 61 crystals, our DFT code and VASP agreed within 0.05 eV on a centre and 1 point on a share nine times in ten, but another choice of orbitals often changes a share by 10 to 60% of itself, and typically moves a centre by 0.1 eV, or by 0.3 for an early metal's d and 0.7 for a metal's p."}, "notes": ["Our DFT code projects the states on free atoms' orbitals, made orthogonal by Löwdin's method, and our own script averages over energy, so counts and shares are approximate.", "A shell's centre is the mean energy of the middle 80% of its filled states, over all its element's atoms, and its marks are the means around their 10% and 90% points. Its count includes its share of the bonds, so a formally empty shell has one too.", "What a shell has below the lowest energy that is counted, as in the 2s bands of N, O and F, is left out, so its count can be short.", "Energies are from the Fermi level, and states are counted down to −12 eV, or −17 for Ga 4s. A shell may have gaps between its marks, so its centre is a mean and needn't be a level. Weight in a distant band can pull a mark far out, and the centre too.", "Densities of states are of both spins, and are converged to about 5%, except beside narrow peaks and in dips. Those at the Fermi level are averaged over about 0.1 eV, so beside a steep edge they take in its tail.", "The rest of the states lies in shells that aren't named, such as most elements' outer s, or in no orbital, as between the atoms. Most metals' empty p shells aren't projected on, so their neighbours' counts and shares take in part of that weight.", "The d shell of Sc is wide enough to take in part of the neighbours' states, so its weight in the filled states and at the Fermi level can be too high."], "values": {"filled_shells": {"Sc 3d": {"electrons_per_atom": 1.6, "centre_eV": -1.95, "lower_mark_eV": -6.2, "upper_mark_eV": -0.3}, "Ga 4s": {"electrons_per_atom": 1.3, "centre_eV": -6.17, "lower_mark_eV": -7.4, "upper_mark_eV": -4.2}, "Ga 4p": {"electrons_per_atom": 2.8, "centre_eV": -1.54, "lower_mark_eV": -3.5, "upper_mark_eV": -0.5}, "O 2p": {"electrons_per_atom": 4.9, "centre_eV": -6.17, "lower_mark_eV": -6.8, "upper_mark_eV": -5.2}}, "states_at_the_fermi_level_per_eV_per_atom": 0.31, "mean_states_per_eV_per_atom_in_ranges_from_the_fermi_level": {"−1.5 to 0 eV": 0.7, "−0.3 to 0 eV": 0.39, "0 to 0.3 eV": 0.37, "0 to 1.5 eV": 0.74}, "shares_at_the_fermi_level_percent": {"Sc 3d": 70, "Ga 4p": 18, "O 2p": 1, "Ga 4s": 1, "the rest": 11}, "states_at_the_fermi_level_per_eV_per_atom_of_its_element": {"Sc 3d": 0.38, "Ga 4s": 0.008, "Ga 4p": 0.19, "O 2p": 0.02}}, "structure": {"cell": {"a": 5.768, "b": 6.206, "c": 8.051, "beta": 110.08}, "sites": [["Sc", "2e", 0.0697, 0.25, 0.3575], ["Sc", "2e", 0.1202, 0.25, 0.939], ["Sc", "4f", 0.4692, 0.5008, 0.7279], ["Ga", "2e", 0.6921, 0.25, 0.0274], ["Ga", "2e", 0.7925, 0.25, 0.5811], ["O", "2e", 0.2872, 0.25, 0.2042]], "relaxed_in": "r²SCAN", "starting_structure": "a calculated one from the Alexandria database"}, "ground_state": {"method": "r²SCAN", "program": "our DFT code", "energy_above_hull_meV_per_atom": 83, "magnetic_order": "none"}, "notes_on_the_results": {"notes": ["Within 1.5 eV of the Fermi level the density of states, per eV and atom and averaged over about 0.1 eV, is highest (1.06) at −0.65 eV. It stays above half of that from −1.53 to −0.28 eV, which reaches beyond those 1.5 eV. Within 1.5 eV of the Fermi level it is lowest (0.31) at +0.05 eV."]}, "run_times": {"this_property": ["Our DFT code, r²SCAN single point with density of states (14 atoms, 210 k-points, 1,188-point k-mesh for the density of states): 60 s on 16 vCPUs (AMD EPYC)."]}}